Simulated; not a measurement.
{"formula": "Sc2(SeO3)(SeO4)(TeO3)", "space_group": "P2_1/c", "property": "effective masses", "method": {"name": "r²SCAN without spin–orbit coupling or phonons, as the bare bands' conductivity masses, averaged over each edge's carriers at 300 K", "program": "The DFT code and BoltzTraP2 26.3.1"}, "notes": ["A carrier's mass is the harmonic mean over directions.", "The distance to the next band is the least at one k-point, among the states within 0.1 eV of the edge.", "Coordinates of k are in the reciprocal axes of the conventional cell.", "The remaining notes are on the crystal's structure and ground state.", "The gap in r²SCAN is typically 20 to 30% too narrow, by our tests."], "caution": "Some of these results are doubtful; see the notes after them.", "structure": {"cell": {"a": 6.549, "b": 11.065, "c": 12.488, "beta": 100.95}, "sites": [["Sc", "4e", 0.1944, 0.1541, 0.4091], ["Sc", "4e", 0.2506, 0.6979, 0.5308], ["Te", "4e", 0.3265, 0.5225, 0.1712], ["Se", "4e", 0.1256, 0.652, 0.7811], ["Se", "4e", 0.2974, 0.1086, 0.0429], ["O", "4e", 0.0765, 0.1927, 0.0044], ["O", "4e", 0.0665, 0.5246, 0.8356], ["O", "4e", 0.0922, 0.2213, 0.7687], ["O", "4e", 0.1474, 0.6457, 0.0986], ["O", "4e", 0.2432, 0.5206, 0.4725], ["O", "4e", 0.2691, 0.7372, 0.8737], ["O", "4e", 0.2682, 0.6198, 0.689], ["O", "4e", 0.3071, 0.0793, 0.5527], ["O", "4e", 0.4247, 0.189, 0.9573], ["O", "4e", 0.4367, 0.1101, 0.3401]], "relaxed_in": "r²SCAN", "starting_structure": "a measured one from the Crystallography Open Database"}, "values": {"electron_mass_mₑ": 5.3, "electron_masses_by_direction_mₑ": {"at 5° from [101]": 3.7, "along b": 4.3, "at 24° from a": 15}, "electron_density_of_states_mass_mₑ": 11, "effective_density_of_conduction_states_at_300_K_per_cm3": 9.3e+20, "conduction_bottom_at": "zone-boundary point k = (0.5, 0.5, −0.5)", "distance_to_the_next_conduction_band_eV": 0.0, "hole_mass_mₑ": 8.3, "hole_masses_by_direction_mₑ": {"along b": 5.9, "at 18° from [10−1]": 9.0, "at 17° from [101]": 12}, "hole_density_of_states_mass_mₑ": 7.6, "effective_density_of_valence_states_at_300_K_per_cm3": 5.3e+20, "valence_top_at": "near k = (0.25, 0, 0.11)", "distance_to_the_next_valence_band_eV": 0.0}, "ground_state": {"method": "r²SCAN", "program": "dft", "energy_above_hull_meV_per_atom": 21, "magnetic_order": "none"}, "notes_on_the_results": {"notes": ["Two bands meet at the conduction bottom.", "HSE06 puts the conduction bottom at zone-boundary point k = (0, 0.5, 0), so the electrons' masses may differ from these."], "on_the_method": {"known_error": "We have no test on bands as narrow as its electrons' and holes', whose masses depend strongly on the functional, and whose real carriers often hop as small polarons."}}, "run_times": {"this_property": ["r²SCAN single point with band energies, 6 runs (60 atoms, 12 k-points): from 20 s (bands at 1 k-point) to 4.3 min (bands at 320 k-points) on 16 vCPUs (AMD EPYC), summing to 14 min.", "BoltzTraP2, band interpolation and Boltzmann transport (60 atoms, 17 bands, 437 irreducible k-points): 4 s on 4 vCPUs (Intel Xeon).", "Together these used 3.9 vCPU-hours."]}}